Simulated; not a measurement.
{"formula": "CdSiP2", "space_group": "I-42d", "property": "sound and Debye temperature", "units": {"Debye temperature": "K", "longitudinal speed of sound": "km/s", "transverse speed of sound": "km/s"}, "notes": ["The starting structure is a calculated one from the Open Quantum Materials Database, with 8 atoms in the primitive cell.", "A method without structure_from relaxed the crystal itself. Its time sums all of its runs on this crystal, with any search of magnetic orders. A method with structure_from starts from that ground state, whose runs its time leaves out, and so does one with relaxed_again_from, which then relaxes the crystal by its own method. Runs on elements and free atoms, which many crystals share, are mostly left out too. Machines differ, so like runs' times can differ severalfold. K-points are counted before symmetry."], "calculated": {"the local density approximation": [{"method": "LDA, from the elastic constants", "program": "our DFT code", "structure_from": "LDA", "calculation": "Christoffel's equation for sound", "values": {"longitudinal speed of sound": 5.93, "transverse speed of sound": 3.22, "Debye temperature": 388}, "vCPU_hours": 0.15, "longest_run": "Our DFT code, LDA relaxation in a fixed cell for the elastic constants (8 atoms, 147 k-points, 5 steps): 37 s on 4 vCPUs (Intel Xeon)"}], "GGAs": [{"method": "AM05, from the elastic constants", "program": "VASP 6.6.1", "structure_from": "AM05", "calculation": "Christoffel's equation for sound", "values": {"longitudinal speed of sound": 5.82, "transverse speed of sound": 3.2, "Debye temperature": 382}}, {"method": "BLYP, from the elastic constants", "program": "our DFT code", "structure_from": "BLYP", "calculation": "Christoffel's equation for sound", "values": {"longitudinal speed of sound": 5.6, "transverse speed of sound": 3.25, "Debye temperature": 376}, "vCPU_hours": 0.19, "longest_run": "Our DFT code, BLYP relaxation in a fixed cell for the elastic constants (8 atoms, 5×5×5 k-mesh, 5 steps): 51 s on 4 vCPUs (Intel Xeon)"}, {"method": "PBE, from the elastic constants", "program": "our DFT code", "structure_from": "PBE", "calculation": "Christoffel's equation for sound", "values": {"longitudinal speed of sound": 5.72, "transverse speed of sound": 3.18, "Debye temperature": 375}, "vCPU_hours": 0.13, "longest_run": "Our DFT code, PBE relaxation in a fixed cell for the elastic constants (8 atoms, 5×5×5 k-mesh, 5 steps): 43 s on 4 vCPUs (Intel Xeon)"}, {"method": "PBEsol, from the elastic constants", "program": "our DFT code", "structure_from": "PBEsol", "calculation": "Christoffel's equation for sound", "values": {"longitudinal speed of sound": 5.83, "transverse speed of sound": 3.17, "Debye temperature": 379}, "vCPU_hours": 0.14, "longest_run": "Our DFT code, PBEsol relaxation in a fixed cell for the elastic constants (8 atoms, 5×5×5 k-mesh, 5 steps): 40 s on 4 vCPUs (Intel Xeon)"}, {"method": "revPBE, from the elastic constants", "program": "our DFT code", "structure_from": "revPBE", "calculation": "Christoffel's equation for sound", "values": {"longitudinal speed of sound": 5.66, "transverse speed of sound": 3.18, "Debye temperature": 373}, "vCPU_hours": 0.18, "longest_run": "Our DFT code, revPBE relaxation in a fixed cell for the elastic constants (8 atoms, 5×5×5 k-mesh, 5 steps): 51 s on 4 vCPUs (Intel Xeon)"}, {"method": "RPBE, from the elastic constants", "program": "our DFT code", "structure_from": "RPBE", "calculation": "Christoffel's equation for sound", "values": {"longitudinal speed of sound": 5.63, "transverse speed of sound": 3.18, "Debye temperature": 371}, "vCPU_hours": 0.13, "longest_run": "Our DFT code, RPBE relaxation in a fixed cell for the elastic constants (8 atoms, 5×5×5 k-mesh, 5 steps): 47 s on 4 vCPUs (Intel Xeon)"}], "GGAs with dispersion forces": [{"method": "BEEF-vdW, from the elastic constants", "program": "VASP 6.6.1", "structure_from": "BEEF-vdW", "calculation": "Christoffel's equation for sound", "values": {"longitudinal speed of sound": 5.71, "transverse speed of sound": 3.18, "Debye temperature": 374}}, {"method": "optB86b-vdW, from the elastic constants", "program": "VASP 6.6.1", "structure_from": "optB86b-vdW", "calculation": "Christoffel's equation for sound", "values": {"longitudinal speed of sound": 5.75, "transverse speed of sound": 3.14, "Debye temperature": 372}}, {"method": "optB88-vdW, from the elastic constants", "program": "VASP 6.6.1", "structure_from": "optB88-vdW", "calculation": "Christoffel's equation for sound", "values": {"longitudinal speed of sound": 5.73, "transverse speed of sound": 3.16, "Debye temperature": 374}}, {"method": "PBE+D3, from the elastic constants", "program": "our DFT code", "structure_from": "PBE+D3", "calculation": "Christoffel's equation for sound", "values": {"longitudinal speed of sound": 5.79, "transverse speed of sound": 3.13, "Debye temperature": 374}, "vCPU_hours": 0.15, "longest_run": "Our DFT code, PBE+D3 relaxation in a fixed cell for the elastic constants (8 atoms, 5×5×5 k-mesh, 6 steps): 55 s on 4 vCPUs (Intel Xeon)"}, {"method": "rev-vdW-DF2, from the elastic constants", "program": "VASP 6.6.1", "structure_from": "rev-vdW-DF2", "calculation": "Christoffel's equation for sound", "values": {"longitudinal speed of sound": 5.74, "transverse speed of sound": 3.14, "Debye temperature": 373}}, {"method": "revPBE+D3, from the elastic constants", "program": "our DFT code", "structure_from": "revPBE+D3", "calculation": "Christoffel's equation for sound", "values": {"longitudinal speed of sound": 5.77, "transverse speed of sound": 3.05, "Debye temperature": 368}, "vCPU_hours": 0.11, "longest_run": "Our DFT code, revPBE+D3 relaxation in a fixed cell for the elastic constants (8 atoms, 5×5×5 k-mesh, 5 steps): 36 s on 4 vCPUs (Intel Xeon)"}, {"method": "rVV10, from the elastic constants", "program": "VASP 6.6.1", "structure_from": "rVV10", "calculation": "Christoffel's equation for sound", "values": {"longitudinal speed of sound": 5.72, "transverse speed of sound": 3.18, "Debye temperature": 373}}, {"method": "vdW-DF-cx, from the elastic constants", "program": "VASP 6.6.1", "structure_from": "vdW-DF-cx", "calculation": "Christoffel's equation for sound", "values": {"longitudinal speed of sound": 5.77, "transverse speed of sound": 3.12, "Debye temperature": 372}}, {"method": "vdW-DF2, from the elastic constants", "program": "VASP 6.6.1", "structure_from": "vdW-DF2", "calculation": "Christoffel's equation for sound", "values": {"longitudinal speed of sound": 5.52, "transverse speed of sound": 3.18, "Debye temperature": 365}}, {"method": "vdW-DF3-opt2, from the elastic constants", "program": "VASP 6.6.1", "structure_from": "vdW-DF3-opt2", "calculation": "Christoffel's equation for sound", "values": {"longitudinal speed of sound": 5.76, "transverse speed of sound": 3.14, "Debye temperature": 373}}], "meta-GGAs": [{"method": "LAK, from the elastic constants", "program": "VASP 6.6.1", "structure_from": "LAK", "calculation": "Christoffel's equation for sound", "values": {"longitudinal speed of sound": 6.04, "transverse speed of sound": 3.39, "Debye temperature": 398}}, {"method": "MS2, from the elastic constants", "program": "VASP 6.6.1", "structure_from": "MS2", "calculation": "Christoffel's equation for sound", "values": {"longitudinal speed of sound": 5.97, "transverse speed of sound": 3.26, "Debye temperature": 389}}, {"method": "OFR2, from the elastic constants", "program": "VASP 6.6.1", "structure_from": "OFR2", "calculation": "Christoffel's equation for sound", "values": {"longitudinal speed of sound": 5.84, "transverse speed of sound": 3.18, "Debye temperature": 379}}, {"method": "revTPSS, from the elastic constants", "program": "VASP 6.6.1", "structure_from": "revTPSS", "calculation": "Christoffel's equation for sound", "values": {"longitudinal speed of sound": 5.67, "transverse speed of sound": 3.04, "Debye temperature": 363}}, {"method": "r²SCAN+D3, from the elastic constants", "program": "our DFT code", "structure_from": "r²SCAN+D3", "calculation": "Christoffel's equation for sound", "values": {"longitudinal speed of sound": 5.97, "transverse speed of sound": 3.26, "Debye temperature": 389}, "vCPU_hours": 0.24, "longest_run": "Our DFT code, r²SCAN+D3 relaxation in a fixed cell for the elastic constants (8 atoms, 5×5×5 k-mesh, 5 steps): 46 s on 4 vCPUs (Intel Xeon)"}, {"method": "r²SCAN+D4, from the elastic constants", "program": "our DFT code", "structure_from": "r²SCAN+D4", "calculation": "Christoffel's equation for sound", "values": {"longitudinal speed of sound": 5.97, "transverse speed of sound": 3.27, "Debye temperature": 389}, "vCPU_hours": 0.46, "longest_run": "Our DFT code, r²SCAN+D4 relaxation in a fixed cell for the elastic constants (8 atoms, 5×5×5 k-mesh, 5 steps): 53 s on 16 vCPUs (AMD EPYC)"}, {"method": "r²SCAN+rVV10, from the elastic constants", "program": "our DFT code", "structure_from": "r²SCAN+rVV10", "calculation": "Christoffel's equation for sound", "values": {"longitudinal speed of sound": 5.96, "transverse speed of sound": 3.25, "Debye temperature": 387}, "vCPU_hours": 0.65, "longest_run": "Our DFT code, r²SCAN+rVV10 relaxation in a fixed cell for the elastic constants (8 atoms, 5×5×5 k-mesh, 5 steps): 42 s on 16 vCPUs (AMD EPYC)"}, {"method": "r²SCAN, from the elastic constants", "program": "our DFT code", "structure_from": "r²SCAN", "calculation": "Christoffel's equation for sound", "values": {"longitudinal speed of sound": 5.94, "transverse speed of sound": 3.28, "Debye temperature": 389}, "vCPU_hours": 0.35, "longest_run": "Our DFT code, r²SCAN relaxation in a fixed cell for the elastic constants (8 atoms, 5×5×5 k-mesh, 6 steps): 34 s on 16 vCPUs (AMD EPYC)"}, {"method": "r²SCAN, from the elastic constants", "program": "VASP 6.6.1", "structure_from": "r²SCAN", "calculation": "Christoffel's equation for sound", "values": {"longitudinal speed of sound": 5.96, "transverse speed of sound": 3.29, "Debye temperature": 391}}, {"method": "SCAN, from the elastic constants", "program": "VASP 6.6.1", "structure_from": "SCAN", "calculation": "Christoffel's equation for sound", "values": {"longitudinal speed of sound": 6.0, "transverse speed of sound": 3.32, "Debye temperature": 395}}], "hybrid functionals": [{"method": "B3LYP, from the polycrystal's moduli", "program": "our DFT code", "structure_from": "B3LYP", "calculation": "small strains in a hybrid", "notes": ["Our DFT code strained the relaxed crystal in B3LYP. Its stresses are corrected for a coarse k-mesh by runs of r²SCAN."], "values": {"Debye temperature": 401}, "vCPU_hours": 0.39, "longest_run": "Our DFT code, r²SCAN relaxation in a fixed cell for the elastic constants (8 atoms, 5×5×5 k-mesh, 4 steps): 20 s on 4 vCPUs (Intel Xeon)"}, {"method": "HSE06+D3, from the polycrystal's moduli", "program": "our DFT code", "structure_from": "HSE06+D3", "calculation": "small strains in HSE06", "notes": ["Our DFT code strained the relaxed crystal in HSE06+D3. Its stresses are corrected for a coarse k-mesh by runs of r²SCAN+rVV10."], "values": {"Debye temperature": 396}, "vCPU_hours": 2.1, "longest_run": "Our DFT code, HSE06+D3 relaxation in a fixed cell for the elastic constants (8 atoms, 32 k-points, 3 steps): 2.8 min on 16 vCPUs (Intel Xeon)"}, {"method": "HSE06, from the polycrystal's moduli", "program": "our DFT code", "structure_from": "HSE06", "calculation": "small strains in HSE06", "notes": ["Our DFT code strained the relaxed crystal in HSE06. Its stresses are corrected for a coarse k-mesh by runs of r²SCAN."], "values": {"Debye temperature": 397}, "vCPU_hours": 1.8, "longest_run": "Our DFT code, HSE06 relaxation in a fixed cell for the elastic constants (8 atoms, 32 k-points, 2 steps): 2.2 min on 16 vCPUs (Intel Xeon)"}, {"method": "HSEsol, from the polycrystal's moduli", "program": "our DFT code", "structure_from": "HSEsol", "calculation": "small strains in a hybrid", "notes": ["Our DFT code strained the relaxed crystal in HSEsol. Its stresses are corrected for a coarse k-mesh by runs of r²SCAN."], "values": {"Debye temperature": 401}, "vCPU_hours": 1.5, "longest_run": "Our DFT code, HSEsol relaxation in a fixed cell for the elastic constants (8 atoms, 32 k-points, 3 steps): 1.7 min on 16 vCPUs (AMD EPYC)"}, {"method": "PBE0, from the polycrystal's moduli", "program": "our DFT code", "structure_from": "PBE0", "calculation": "small strains in a hybrid", "notes": ["Our DFT code strained the relaxed crystal in PBE0. Its stresses are corrected for a coarse k-mesh by runs of r²SCAN."], "values": {"Debye temperature": 399}, "vCPU_hours": 0.39, "longest_run": "Our DFT code, r²SCAN relaxation in a fixed cell for the elastic constants (8 atoms, 5×5×5 k-mesh, 4 steps): 21 s on 4 vCPUs (Intel Xeon)"}, {"method": "r²SCAN0, from the polycrystal's moduli", "program": "our DFT code", "structure_from": "r²SCAN0", "calculation": "small strains in a hybrid", "notes": ["Our DFT code strained the relaxed crystal in r²SCAN0. Its stresses are corrected for a coarse k-mesh by runs of r²SCAN."], "values": {"Debye temperature": 406}, "vCPU_hours": 0.54, "longest_run": "Our DFT code, r²SCAN relaxation in a fixed cell for the elastic constants (8 atoms, 5×5×5 k-mesh, 5 steps): 41 s on 16 vCPUs (Intel Xeon)"}, {"method": "r²SCANh, from the polycrystal's moduli", "program": "our DFT code", "structure_from": "r²SCANh", "calculation": "small strains in a hybrid", "notes": ["Our DFT code strained the relaxed crystal in r²SCANh. Its stresses are corrected for a coarse k-mesh by runs of r²SCAN."], "values": {"Debye temperature": 398}, "vCPU_hours": 0.44, "longest_run": "Our DFT code, r²SCANh relaxation in a fixed cell for the elastic constants (8 atoms, 32 k-points, 1 step): 30 s on 16 vCPUs (AMD EPYC)"}]}}